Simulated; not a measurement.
{"formula": "Na2NiOsO6", "space_group": "P2_1/c", "property": "band gap", "method": {"name": "HSE06, without phonons or spin–orbit coupling, but for the values that name the coupling", "program": "dft", "known_error": "In our tests on 44 magnetic insulators of 3d metals, HSE06 missed the measured gap, mostly an edge of absorption, by 0.7 eV on average, and was usually too wide."}, "notes": ["Whether the gap is direct is judged in the zone of the magnetic cell, which is twice as large as the crystal's primitive cell and folds its bands.", "That is with the moments along c, and is only an estimate, since a magnet's band edges may be other states in the two methods.", "The remaining notes are on the crystal's structure and ground state.", "r²SCAN+U can choose the wrong magnetic order, or give one to a crystal that really has none."], "caution": "The crystal's structure or ground state is in some doubt; see the notes after the results.", "values": {"band_gap_eV": 2.0, "gap_type": "indirect", "least_direct_gap_eV": 2.05, "band_gap_with_spin_orbit_eV": 1.87, "sizes_of_the_largest_moments_within_atomic_spheres_μB": {"Ni": 1.71}}, "structure": {"cell": {"a": 5.304, "b": 5.389, "c": 9.231, "beta": 125.03}, "sites": [["Na", "4e", 0.2405, 0.0409, 0.7493], ["Ni", "2a", 0, 0, 0], ["Os", "2d", 0.5, 0, 0.5], ["O", "4e", 0.1817, 0.1962, 0.4621], ["O", "4e", 0.2671, 0.72, 0.46], ["O", "4e", 0.3385, 0.0163, 0.2621]], "relaxed_in": "r²SCAN+U (U = 2.4 eV on Ni)", "starting_structure": "a calculated one from the Open Quantum Materials Database"}, "ground_state": {"method": "r²SCAN+U", "program": "dft", "energy_above_hull_meV_per_atom": 8, "band_gap_eV": 1.26, "band_gap_with_spin_orbit_eV": 1.13, "magnetic_order": "antiferromagnetic"}, "notes_on_the_results": {"notes": ["The gap with spin–orbit coupling is HSE06's, less the 0.13 eV that the coupling takes from the gap in r²SCAN+U on this structure.", "The remaining notes are on the crystal's structure and ground state.", "The ground state's band edges weren't searched for again with spin–orbit coupling, so its gap with that may be too wide."]}, "run_times": {"this_property": ["HSE06 single point with band energies (40 atoms, 16 k-points, bands at 2 k-points, spin-polarised): 2.8 min on 16 vCPUs (Intel Xeon)."]}}